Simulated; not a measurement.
{"formula": "MgAs4", "space_group": "P2_1/c", "property": "spin–orbit splittings at the band edges", "method": {"name": "r²SCAN with spin–orbit coupling", "program": "dft", "known_error": "In our tests on 11 semiconductors with no atom heavier than tellurium, r²SCAN's split-off energies were typically 5% under the measured ones (in Carrier and Wei, arXiv:cond-mat/0403409), while its gaps are usually too narrow, and its spin splittings have had only one test against measurement (Sakano et al., arXiv:1205.3005)."}, "notes": ["The bands, and so the gap, were made self-consistent with spin–orbit coupling, with no atom moved.", "The crystal has an inversion, which with time reversal keeps every level twofold, so no band's spins are split.", "Coordinates of k are in the reciprocal axes of the conventional cell."], "caution": "The crystal's structure or ground state is in some doubt; see the notes after the results.", "structure": {"cell": {"a": 5.38, "b": 5.475, "c": 8.054, "beta": 98.64}, "sites": [["Mg", "2a", 0, 0, 0], ["As", "4e", 0.2295, 0.2077, 0.7518], ["As", "4e", 0.3886, 0.622, 0.0951]], "relaxed_in": "r²SCAN", "starting_structure": "a calculated one from the Alexandria database"}, "values": {"r²SCAN_gap_without_the_coupling_eV": 0.36, "r²SCAN_gap_with_the_coupling_eV": 0.36, "valence_top_at": "Γ", "conduction_bottom_at": "near k = (0.12, 0, −0.23)", "valence_spin_splitting_meV": 0, "valence_spin_splitting_coefficient_α_eV_Å": 0, "conduction_spin_splitting_meV": 0, "conduction_spin_splitting_coefficient_α_eV_Å": 0}, "ground_state": {"method": "r²SCAN", "program": "dft", "energy_above_hull_meV_per_atom": 0, "magnetic_order": "none"}, "notes_on_the_results": {"notes": ["Without the coupling, neither edge is a threefold level that lies clear of the other bands, so no split-off energy is given.", "The remaining notes are on the crystal's structure and ground state.", "In r²SCAN, a gap as narrow as this crystal's is often half the real one, or less."]}, "run_times": {"this_property": ["r²SCAN+SOC single point with band energies (10 atoms, 60 k-points, with a search for the band edges over many further k-points): 13 s on 16 vCPUs (AMD EPYC)."]}}